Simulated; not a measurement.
{"formula": "RbLi(BH4)2", "space_group": "Cmc2_1", "property": "Bader charges", "method": {"name": "r²SCAN, with Bader's analysis of the density", "program": "our DFT code", "known_error": "In our tests on over 100 crystals, our DFT code's and VASP's mean charges of an element differed by 0.01 e in the median, and by about 0.3 e at most, in perchlorates, where our DFT code's match a calculation with all the electrons."}, "notes": ["A Bader charge is not an oxidation state: in a salt it's usually smaller, and in an alloy it also counts how the atoms share the space.", "Our own script averages the atoms' charges, and gives any maximum of the density on a bond between two like atoms of a non-metal or metalloid to those atoms.", "The remaining notes are on the crystal's structure and ground state.", "The gap in r²SCAN is typically 20 to 30% too narrow, by our tests."], "caution": "The crystal's structure or ground state is in some doubt; see the notes after the results.", "structure": {"cell": {"a": 4.5, "b": 14.2, "c": 7.838}, "sites": [["Rb", "4a", 0, 0.1269, 0], ["Li", "4a", 0, 0.3961, 0.0558], ["B", "4a", 0, 0.1881, 0.5843], ["B", "4a", 0, 0.4845, 0.7778], ["H", "4a", 0, 0.102, 0.5759], ["H", "4a", 0, 0.2218, 0.4412], ["H", "4a", 0, 0.4306, 0.3028], ["H", "4a", 0, 0.4692, 0.6246], ["H", "8b", 0.2191, 0.2133, 0.6648], ["H", "8b", 0.2239, 0.4505, 0.839]], "relaxed_in": "r²SCAN", "starting_structure": "a calculated one from the Materials Cloud three-dimensional crystals database, as copied in the data set Massive Atomic Diversity"}, "values": {"mean_charges_e": {"Rb": 0.87, "Li": 0.91, "B": 1.78, "H": -0.67}, "mean_basin_volumes_Å3": {"Rb": 27.4, "Li": 3.8, "B": 3.9, "H": 10.7}}, "ground_state": {"method": "r²SCAN", "program": "our DFT code", "energy_above_hull_meV_per_atom": 9, "magnetic_order": "none"}, "notes_on_the_results": {"notes": ["The remaining notes are on the crystal's structure and ground state.", "The crystal lies 9 meV per atom above another structure of this formula, one built by analogy with a form of KLiB₂H₈, in space group Pnma."]}, "run_times": {"this_property": ["Our DFT code, r²SCAN single point with Bader charges (24 atoms, 160 k-points): 22 s on 4 vCPUs (AMD EPYC)."]}}